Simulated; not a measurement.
{"formula": "Ba2SmOsO6", "space_group": "Fm-3m", "property": "surface energy and band edges", "of": {"face": "(1 1 1)", "termination": "half a plane of Sm, with Ba at 1.22 Å beneath it as cut"}, "method": {"name": "r²SCAN on a slab", "program": "our DFT code", "known_error": "Magnets with a gap are untested, and on ten faces of other crystals ionisation energies were on average 0.8 eV too low in r²SCAN and 0.4 eV off in HSE06, and up to 1.7 and 1.1 too low."}, "notes": ["The slab was started in the crystal's magnetic order, and no other was tried at the face.", "The band edges are the crystal's own, and leave out the face's states in the gap.", "The moments are sizes, for each element's outermost atoms, however deep those lie. Each is within a sphere whose radius is about 0.4 of its atom's shortest bond, so a change in that bond at the face changes the value by that alone.", "The cut leaves half of one plane on each side, and a face that ends in a whole plane can have very different values.", "The slab's atoms weren't shaken in DFT, so any distortion that orders the orbitals at the face may have been missed. In our tests with a U on six faces whose ions have a choice of orbitals, shaking lowered two surface energies, by 12 and 23%.", "The band edges leave out the 4f levels of Sm, which may really lie in the gap and set the ionisation energy or the affinity.", "The slab is bare and stoichiometric. A learned potential (PET-OMat) chose its cut and starting positions, from which r²SCAN relaxed it, with its middle held. A reconstruction may have been missed.", "The values leave out spin–orbit coupling.", "The remaining notes are on the crystal's structure and ground state.", "Sm is calculated as trivalent, with its 4f electrons held in the core, so their moment and levels are left out. Its PAW file is pslibrary's, regenerated with an added f projector that was set by agreement with VASP.", "Sm's empty 4f level may really lie below the conduction band, and narrow the gap.", "The ground state's values with spin–orbit coupling are our DFT code's without it, plus the changes that VASP finds in r²SCAN, since our DFT code can't add it with our PAW files that hold 4f electrons in the core.", "The magnetic orders were compared without spin–orbit coupling, which is strong on Os, and can change which is lowest.", "r²SCAN can choose the wrong magnetic order, or give one to a crystal that really has none."], "caution": "Some of these results are doubtful; see the notes after them.", "structure": {"cell": {"a": 8.473}, "sites": [["Ba", "8c", 0.25, 0.25, 0.25], ["Sm", "4a", 0, 0, 0], ["Os", "4b", 0.5, 0.5, 0.5], ["O", "24e", 0.2685, 0, 0]], "relaxed_in": "r²SCAN", "starting_structure": "a calculated one from the Materials Project", "slab": {"atoms": 100, "thickness_A": 24.5, "surface_cell": {"a": 5.99, "b": 10.37, "gamma": 90.0}}}, "values": {"surface_energy_J_per_m2": 1.5, "ionisation_energy_eV": 1.57, "electron_affinity_eV": 0.85, "gap_at_face_eV": 0.23, "filled_surface_states_above_valence_top_eV": 0.16, "empty_surface_states_below_conduction_bottom_eV": 0.33, "tensile_surface_stress_averaged_over_directions_N_per_m": 1.1, "outer_atoms_move_out_from_slab_middle_A": {"Sm": -0.19}, "moment_within_spheres_of_topmost_atoms_μB": {"Os": 1.22}, "their_moment_within_spheres_in_the_crystal_μB": {"Os": 1.34}}, "ground_state": {"method": "r²SCAN", "program": "our DFT code", "energy_above_hull_meV_per_atom": 0, "magnetic_order_without_4f_moments": "antiferromagnetic"}, "notes_on_the_results": {"notes": ["The ionisation energy lies outside the usual range, so it may be wrong.", "The lowest of the face's empty states lies only 1.17 eV under the vacuum level, and so may reach well outside the face.", "A calculation of the band edges in HSE06 failed.", "The cut breaks 19.3 Ba–O (3.00 Å) and 9.6 Sm–O (2.27 to 2.28 Å) bonds per nm², for the two new faces together.", "The remaining notes are on the crystal's structure and ground state.", "Without a U, the gap in r²SCAN of a compound with moments on an open d shell can be several times too narrow."]}, "run_times": {"this_property": ["The learned potential PET-OMat, first guess at the structure, which DFT may not use (20 atoms): 8 s on 4 vCPUs (AMD EPYC).", "The learned potential PET-OMat, screening and relaxations of candidate slabs, 4 runs: from 1.7 min (at most 96 atoms, 1 face) to 4.9 min (at most 96 atoms, 6 faces) on 16 vCPUs (AMD EPYC), summing to 12 min.", "Our DFT code, r²SCAN single point, 16 runs (spin-polarised): from 29 s (40 atoms, 16 k-points, cell with vacuum) to 23 min (100 atoms, 60 k-points, cell with vacuum) on 16 vCPUs (AMD EPYC), summing to 54 min.", "Our DFT code, r²SCAN single point, 2 runs (20 atoms, spin-polarised): 19 s (100 k-points) and 29 s (105 k-points) on 4 vCPUs (AMD EPYC).", "Our DFT code, r²SCAN relaxation in a fixed cell, 8 runs (spin-polarised, cell with vacuum): from 57 s (40 atoms, 49 k-points, 2 steps) to 4.8 min (60 atoms, 12 k-points, 11 steps) on 16 vCPUs (AMD EPYC), summing to 21 min.", "Our DFT code, r²SCAN single point with band energies, 2 runs (spin-polarised, cell with vacuum): 3.6 min (60 atoms, 100 k-points, bands at 17 k-points) and 5.8 min (100 atoms, 15 k-points, bands at 18 k-points) on 16 vCPUs (AMD EPYC).", "Our DFT code, r²SCAN single point with band energies, 2 runs (20 atoms, bands at 1 k-point, spin-polarised): 12 s (32 k-points) and 19 s (64 k-points) on 4 vCPUs (AMD EPYC).", "Our DFT code, HSE06 single point, 3 runs (spin-polarised): from 94 s (20 atoms, 32 k-points) to 2.2 h (40 atoms, 16 k-points, cell with vacuum) on 16 vCPUs (AMD EPYC), summing to 3.8 h.", "Our DFT code, HSE06 single point, unfinished (60 atoms, 6 k-points, spin-polarised, cell with vacuum): 5.0 h on 16 vCPUs (AMD EPYC).", "Together these used 167 vCPU-hours.", "These runs were for 4 cuts of its faces together."]}}